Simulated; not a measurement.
{"formula": "Rb4YNp3O12", "space_group": "I4/mmm", "property": "relaxed structure and formation energy", "method": {"name": "r²SCAN+U (U = 1 eV on Np)", "program": "dft", "known_error": "On 18 oxides and halides of Np and Pu in our tests, each left out of the fit of its elements' energies, it missed measured formation enthalpies by 0.04 eV per atom on average, but, partly against estimated enthalpies, it put some halides 0.05 to 0.27 too low."}, "notes": ["A learned potential took the relaxation's first steps, and DFT finished it. No distortion of lower symmetry was looked for, except any that an order of spins or orbitals brings, so the crystal may be unstable against one.", "The values with spin–orbit coupling rest on a further run, with no atom moved and the spins started along c. All the others leave it out.", "The hull is built from a list of measured and predicted phases of these elements, in the same method. Most of those were relaxed by a learned potential and then loosely by DFT, which in a few left the potential's cell as it was.", "The energies of the metals with a U, and of O₂, F₂ and Cl₂, each have a shift that is fitted to measured formation enthalpies.", "A label such as Np1 counts that element's sites, in the structure's order.", "The formation energy is relative to bcc Rb, hcp Y (ferromagnetic in r²SCAN, unlike the real metal; the moments lower that metal by about 40 meV per Y atom), Np's fitted energy and O₂'s fitted energy.", "Our list of phases has no other structure of this formula, so none was compared.", "The moments on neptunium are the spins alone, without the orbital moment, which opposes the spin and is usually as large or larger. The real moments on neptunium, and their order, may be quite different, or they may vanish.", "Neptunium has no stable isotope, so this crystal is radioactive.", "The formation energy isn't corrected for spin–orbit coupling.", "In our tests on NpO₂ and PuO₂, the gap in r²SCAN+U was 0.9 to 1.4 eV too narrow (against the measured gaps in McCleskey et al., J. Appl. Phys. 113, 013515, 2013).", "With spin–orbit coupling a gap in r²SCAN+U is usually too narrow, so it needn't be nearer the real one than the gap without.", "r²SCAN+U can choose the wrong magnetic order, or give one to a crystal that really has none.", "With a U, an order of the f orbitals can distort a crystal far more than it really does."], "caution": "Some of these results are doubtful; see the notes after them.", "values": {"formation_energy_eV_per_atom": -2.932, "energy_above_hull_meV_per_atom": 15, "band_gap_eV": 1.76, "density_g_per_cm3": 6.94, "volume_Å3_per_atom": 15.97, "magnetic_order": "antiferromagnetic", "kind_of_order_is_decided_in_this_method": false, "net_moment_μB_per_formula_unit": 0.0, "band_gap_with_spin_orbit_eV": 1.33, "dimensions_of_bonding": 3, "is_polar": false, "nearest_neighbours_Å": {"Np–O": 1.98, "Y–O": 2.29, "Rb–O": 3.04}, "neighbours": {"Rb": "12 O (4 at 3.04 and 8 at 3.05 Å) [RbO₁₂ cuboctahedron]", "Y": "6 O (4 at 2.29 and 2 at 2.31 Å) [YO₆ octahedron]", "Np1": "6 O (2 at 1.98 and 4 at 2.25 Å, the nearest two 180° apart) [NpO₆ octahedron, uneven bonds]", "Np2": "6 O (2 at 2.02, 2 at 2.06 and 2 at 2.15 Å) [NpO₆ octahedron]", "O1 and O4": "2 Np at 2.06 to 2.25 Å (180° apart) and 4 Rb at 3.04 to 3.05 Å", "O2 and O3": "1 Np at 1.98 to 2.02 Å, 1 Y at 2.29 to 2.31 Å and 4 Rb at 3.05 Å"}, "shortest_distances_of_other_pairs_Å": {"Rb–Y": 3.73, "Rb–Np": 3.73}, "lowest_mixture_of_other_formulas": [{"formula": "Rb2NpO4", "space_group": "I4/mmm", "share_of_atoms": 0.7, "formation_energy_eV_per_atom": -2.655, "structure_is_from": "the Materials Project"}, {"formula": "YNpO4", "space_group": "R-3m", "share_of_atoms": 0.3, "formation_energy_eV_per_atom": -3.625, "structure_is_from": "Alexandria"}], "energy_above_that_mixture_meV_per_atom": 15}, "structure": {"cell": {"a": 8.62, "c": 8.595}, "sites": [["Rb", "8f", 0.25, 0.25, 0.25], ["Y", "2a", 0, 0, 0], ["Np", "2b", 0, 0, 0.5], ["Np", "4c", 0, 0.5, 0], ["O", "4d", 0, 0.5, 0.25], ["O", "4e", 0, 0, 0.2692], ["O", "8i", 0.2651, 0, 0], ["O", "8j", 0.239, 0.5, 0]], "relaxed_in": "r²SCAN+U (U = 1 eV on Np)", "before_relaxation": {"source": "a calculated one from the Alexandria database", "space_group": "Im-3m", "cell": {"a": 8.667}, "sites": [["Rb", "8c", 0.25, 0.25, 0.25], ["Y", "2a", 0, 0, 0], ["Np", "6b", 0, 0.5, 0.5], ["O", "12d", 0.25, 0, 0.5], ["O", "12e", 0.2669, 0, 0]]}}, "notes_on_the_results": {"notes": ["The crystal's relaxation began in space group Im-3m with 20 atoms in the primitive cell, and didn't keep that symmetry.", "Through its 6 O, Y shares corners with 6 Np. Through its 6 O, each Np shares corners with 2 Y and 4 Np (Np–O–Np 180°). That count leaves out Rb.", "The magnetic order is undecided, since the lowest states are too close to rank with confidence.", "Occupations of the f shells' natural orbitals, out of 1 for each spin, with U = 1 eV on Np: Np1, majority 0.99, 0.98, 0.42, 0.20, 0.19, 0.09, 0.08 and minority 0.27, 0.15 × 2, 0.08 × 2, 0.04, 0.00; Np2, majority 1.00, 0.40, 0.37, 0.30, 0.16, 0.14, 0.12 and minority 0.30, 0.26, 0.21, 0.15, 0.13, 0.12, 0.00. These 5f orbitals are found without spin–orbit coupling, which would mix them, so the real states are combinations of them.", "The electrons with a U may settle in several states, and this is the lowest that a search found in this cell. The orbitals with a U have less symmetry than the starting structure, and the atoms were free to follow.", "Whether the band gap is direct is left open, since the calculated cell, of 40 atoms, is nearly 8 copies of a smaller one, whose bands it folds together.", "Its band edges weren't searched for again with spin–orbit coupling, so its gap with that may be too wide."]}, "run_times": {"relaxation_and_ground_state": ["The learned potential PET-OMat, first guess at the structure, which DFT may not use (20 atoms): 10 s on 4 vCPUs (AMD EPYC).", "r²SCAN+U single point, 12 runs (20 atoms): from 35 s to 70 s (both of those: 3×3×3 k-mesh, spin-polarised) on 4 vCPUs (Intel Xeon), summing to 9.1 min.", "r²SCAN+U single point, 10 runs (spin-polarised): from 19 s (20 atoms, 3×3×3 k-mesh) to 90 s (40 atoms, 20 k-points, light settings) on 16 vCPUs, summing to 7.2 min.", "r²SCAN+U search for the lowest filling of the orbitals, 3 runs (spin-polarised, light settings): from 63 s (40 atoms, 4 k-points) to 10 min (20 atoms, 2×2×2 k-mesh) on 4 vCPUs (Intel Xeon), summing to 17 min.", "r²SCAN+U relaxation, 7 runs (spin-polarised): from 99 s (20 atoms, 108 k-points, 2 steps) to 5.0 min (20 atoms, 144 k-points, 5 steps) on 16 vCPUs, summing to 21 min.", "r²SCAN+U single point with band energies, 4 runs (40 atoms, spin-polarised): from 2.1 min (12 k-points, bands at 11 k-points) to 8.4 min (72 k-points, bands at 68 k-points) on 16 vCPUs, summing to 17 min.", "r²SCAN+U+SOC single point with band energies (40 atoms, 12 k-points, bands at 11 k-points): 14 min on 16 vCPUs (Intel Xeon).", "Together these used 17 vCPU-hours."]}}